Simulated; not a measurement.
{"formula": "MnPt5Si", "space_group": "P4/mmm", "property": "optical response and colour of a metal", "method": {"name": "r²SCAN", "program": "dft", "known_error": "In our tests on 21 metals, its reflectance near 633 nm missed the measured one by 4 percentage points in the median, but by 19 to 28 in copper, TiN and AuAl₂, and in an earlier test by 38 in VN."}, "notes": ["The spectrum is that of independent particles, without local fields or spin–orbit coupling. The free electrons' damping isn't calculated, but taken as 0.1 eV. The transitions between bands are smeared by 0.1 eV, and their lifetimes, which would smooth peaks and dips, are left out.", "A reflectance is a flat surface's at normal incidence, and the colour is that of its mirror reflection in daylight. They and ε are means over polarisations. The film is free-standing and has that mean ε, and the sunlight is AM1.5G. The sphere is far smaller than the wavelength, and a value for a range is a mean over photon energy.", "These are the figures of the magnetic order that is given, and can change much with that order. The plasma energy and colour can be far off if the moments are false.", "The lowest plasmon is taken as the first energy at which ε₁ rises through zero with an ε₂ under 2, or under 5 if that zero is sharp. The strongest peak of energy loss can lie far higher. Over 8 eV ε₁ often grazes zero, so the plasmon can be many eV wide, and another zero could have counted. Its energy hasn't been tested against measurement.", "The remaining notes are on the crystal's structure and ground state.", "r²SCAN can give a metal moments that are too large, or that the real one lacks, and can choose the wrong order."], "values": {"unscreened_plasma_energy_of_free_electrons_eV": 5.49, "least_unscreened_plasma_energy_over_polarisations_eV": 5.29, "polarisation_of_plasmon_and_onset": "none, as they are those of the mean ε", "lowest_plasmon_eV": 23.84, "interband_onset_eV": null, "reflectance_percent": {"450 nm": 59, "550 nm": 59, "633 nm": 60, "650 nm": 59}, "permittivity_at_633_nm": {"ε1": -0.25, "ε2": 29}, "interband_ε2": {"0.5 eV": 46, "0.75 eV": 29, "1 eV": 24, "1.25 eV": 23, "1.5 eV": 24, "2 eV": 28, "3 eV": 16, "5 eV": 7.2}, "plasmonic_quality_−ε1/ε2_at_633_nm": 0.01, "colour_CIELAB": {"L*": 81, "a*": 1, "b*": 0, "C*": 1}, "sunlight_absorbed_by_an_opaque_piece_percent": 39, "daylight_through_a_10_nm_film_percent": 17, "width_of_hyperbolic_range_eV": 0.0, "absorption_of_a_small_sphere_in_water_um2_per_um3": {"400 to 700 nm": 12, "700 to 1350 nm": 5.2}, "mean_interband_ε2_from_800_to_2500_nm": 27}, "structure": {"cell": {"a": 3.907, "c": 6.986}, "sites": [["Mn", "1a", 0, 0, 0], ["Pt", "1c", 0.5, 0.5, 0], ["Pt", "4i", 0, 0.5, 0.2891], ["Si", "1d", 0.5, 0.5, 0.5]], "relaxed_in": "r²SCAN", "starting_structure": "a calculated one from the Alexandria database"}, "ground_state": {"method": "r²SCAN", "program": "dft", "energy_above_hull_meV_per_atom": 6, "magnetic_order": "ferromagnetic"}, "notes_on_the_results": {"notes": ["The DFT code found the electrons' ground state again for the spectrum, with its own PAW datasets, at the structure that an earlier build had relaxed. The spectrum's ε₁ includes, at each photon energy, the part from the empty bands above those that are summed, and from the atoms' cores where their datasets allow that.", "The free electrons' plasma energy is 5.49 eV (5.6 across c and 5.3 along c). The mean ε₁ first rises through zero at 1.35 eV, but with an ε₂ of 23 that is too damped to count as a plasmon. The lowest zero that is sharp, or has little loss, is the plasmon at 23.84 eV.", "Up to 8 eV, the mean ε₂ of the transitions between bands has a local peak of 30 at 1.9 eV. It is already over 1 at 0.3 eV, the lowest energy that is looked at, so no onset is given. A clear window, in which it stays under 1 just above the plasmon, is looked for only where the plasmon lies under 5 eV.", "At 633 nm, by axis, ε is 0.48 + 26i across c and −1.7 + 36i along c. Depending on the polarisation, it reflects 58% across c and 63% along c, a contrast of 6 points by the unrounded values.", "The absorption of a small sphere of it in water has no strong, clear peak between 0.5 and 5 eV, but rises to 72 μm² per μm³ by 5 eV. The sphere's plasmon needs ε₁ near −3.5 and a small ε₂.", "From 6.16 eV to 7.38 eV, ε₁ is negative for one polarisation and positive for another, and that is the widest of several such stretches. But to count as hyperbolic it has to be larger in size than ε₂ in both, and no such range is 0.05 eV wide. Within that stretch it comes nearest at 6.38 eV, where ε is −0.44 + 5.5i across c and 0.42 + 5.2i along c."]}, "run_times": {"this_property": ["r²SCAN single point with independent-particle optics (7 atoms, 800 k-points, 66 empty bands, k·p interpolation between 400 of the k-points, spin-polarised): 70 s on 16 vCPUs (Intel Xeon)."]}}